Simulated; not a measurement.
{"what": "The passage of one Pt atom through graphene with a four-atom hole (one C and its three neighbours).", "series": ["Metals through graphene with a four-atom hole (one C and its three neighbours) (the metal changes)", "Pt through openings in graphene (the opening changes)"], "method": "Plane-wave PAW DFT in our DFT code, with a smooth cutoff about 570 eV, Gaussian smearing of 0.05 eV, a dipole correction and a search for lower electronic states at each minimum and top. Structures, and every value that names no other method, are from r²SCAN+rVV10 on a shifted 2×2 k-mesh, at its own lattice constant. The values of HSE06+rVV10, rev-vdW-DF2, RPBE are single points at those structures, and not their own minima or saddles. HSE06's rVV10 has our DFT code's own fitted damping. RPBE has no dispersion. Each value under energies includes the change that r²SCAN+rVV10 gave on a shifted 4×4 k-mesh. The periodic cell is neutral, with one guest, and the sheet free-standing, with no substrate, metal film or field. Energies are static, with no zero-point or thermal terms, and with collinear spin and no spin–orbit coupling.", "search": "The learned potential PET-MAD-S 1.6 proposed the structures: it dropped the atom on up to ten spots of each face (or of one, where they're alike) and put it at 16 random places in the sheet, all within 3.0 Å of the defect's middle, and relaxed 1 way through, of which 1 had its minima relaxed in DFT. The minima and tops given here were then relaxed in r²SCAN+rVV10, with every atom free and the cell fixed, the tops by a climbing elastic band. The atom was also dropped into the widest channel in r²SCAN+rVV10 itself. The path is the lowest over all those hops, which may be joined through copies by symmetry. Hops that looked far lower than the highest weren't climbed. No path was tried on which the atom stays behind in place of one of the sheet's, so a lower route may exist. The landings and the path were chosen on the coarser k-mesh. In choosing the deepest minimum, one more within 0.15 eV of the lowest was also compared on the finer one.", "lab_check": "The barriers are unchecked, as we found no measured one for a metal's passage through a known opening. Against related measurements, mostly on supported sheets or bulk crystals, r²SCAN+rVV10 missed two of our marks. Taking a top under the free atom's energy plus 0.3 eV as passable, it gave 4 of 5 reported outcomes (3 of them inferred with DFT's help), but not the only one that was blocked, Au at bilayer silica. For K on graphene it gave a binding 46% (0.46 eV) stronger, and a height just over 7% lower, than those on graphite, against marks of 25% and 7%. It met our marks on 6 bond lengths in graphene's holes (1.2% off on average; 4 are EXAFS fits of N-doped carbon powders) and on adatoms' sites and magnetism (5 of 6 right, but not Co's site).", "known_errors": "The search can miss a lower path or minimum. A second one, with other random starts and twice the effort, moved 5 of 58 random cases' barriers by over 0.1 eV: one down by 0.4 eV (53%), and four up by 8 to 14%. Another learned potential led DFT to a barrier over 0.1 eV lower in 2 of 27 (by 4 to 5%), and to such a deeper minimum in 1 of 28 (by 7% of its binding). Cells about twice as large moved 10 barriers by 0.05 eV on average (1.5% of their mean, but 45% of the smallest), and their binding energies by up to 7%, though the cases that depend most on the k-mesh weren't among them. In 4 cases VASP, on the same structures, differed by up to 0.02 eV in the barrier (at most 8%) and up to 0.13 eV in the binding energy (29% of that one).", "definitions": "A minimum counts if the guest has pulled none of the sheet's atoms from its place and lies within 3.8 Å of the defect's axis, or else only where no other was found. A landing is the lowest such one that an atom dropped from that side relaxed into, which can lie within the sheet, or at which the proposed paths stopped at over 0.5 Å from the middle on that side, if the way from there has the same top. A barrier is the path's top over that landing, so it leaves out the energy to get away again afterwards. The binding energy is the free atom's and the empty sheet's, less that of the deepest minimum that counts, which needn't lie on the path. A height is over the sheet's middle plane, as that lies about the atom. The solid metal is fcc Pt.", "empty_sheet": {"cell": "C68", "unstrained_lattice_constant_A": 2.455, "faces_are_alike": true, "widest_straight_channel_radius_to_the_nuclei_A": 2.25, "buckling_A": 0.0, "cell_moment_muB": {"r²SCAN+rVV10": 1.0, "HSE06+rVV10": 1.0, "rev-vdW-DF2": 0.0, "RPBE": 0.0}, "about_the_moments": "On the finer k-mesh r²SCAN+rVV10 gives the cell 1.22 μB, so these moments, and the splitting of any levels, come partly from the coarser one.", "work_function_of_the_upper_face_eV": 4.84, "about": "This is the lowest form that was found from starts near the plain cut. One whose atoms have hopped to other sites could be lower.", "largest_move_as_the_opening_relaxed_A": 0.43}, "free_atom_moment_muB": {"r²SCAN+rVV10": 2.0, "HSE06+rVV10": 2.0, "rev-vdW-DF2": 2.0, "RPBE": 2.0}, "outcome": "From above the atom relaxes as far as it does from below, so no barrier was found on the way in. What holds it back is the depth of its minimum. In r²SCAN+rVV10 the opening holds the atom 3.9 eV more tightly than the perfect sheet does, so getting away costs more than passing.", "energies": {"barrier_from_above_eV": {"r²SCAN+rVV10": 0.0}, "binding_energy_eV": {"r²SCAN+rVV10": 5.66, "HSE06+rVV10": 5.34, "rev-vdW-DF2": 5.23, "RPBE": 3.95}, "deepest_minimum_over_the_solid_metal_eV": {"r²SCAN+rVV10": 0.45}, "deepest_minimum_over_an_adatom_on_the_perfect_sheet_eV": {"r²SCAN+rVV10": -3.91, "HSE06+rVV10": -3.75, "rev-vdW-DF2": -3.37, "RPBE": -2.86}}, "agreement": {"binding_energy": "The 4 functionals span 1.71 eV (30% of r²SCAN+rVV10's value), and agree on the sign."}, "landing_from_above": {"height_A": -0.01, "nearest_neighbours_A": {"C": [2.06, 2.06, 2.26, 2.27]}, "guest_hirshfeld_moment_muB": 0.0, "guest_bader_charge_e": 0.44, "sheet_bonds_opened": ["C–C from 1.74 to 2.49 Å", "C–C from 1.74 to 2.49 Å"], "largest_move_of_a_sheet_atom_A": 0.62, "cell_moment_muB": {"r²SCAN+rVV10": 0.0, "HSE06+rVV10": 0.0, "rev-vdW-DF2": 0.0, "RPBE": 0.0}, "work_function_of_the_upper_face_eV": 4.51}, "structures": {"about": "Cartesian positions in Å, from r²SCAN+rVV10, of the guest and of 24 of the sheet's atoms about its way.", "cell": [[14.728, 0.0, 0.0], [-7.364, 12.755, 0.0], [0.0, 0.0, 14.0]], "empty": ["C -0.87 2.08 0.00", "C -2.41 4.20 0.00", "C -1.16 3.49 0.00", "C 1.37 -1.79 0.00", "C 2.44 -2.75 0.00", "C 2.23 -0.29 0.00", "C 3.61 -0.74 0.00", "C 0.87 2.08 0.00", "C 2.08 1.20 0.00", "C 0.00 4.28 0.00", "C 1.16 3.49 0.00", "C 3.71 -2.14 0.00", "C 3.50 2.02 0.00", "C -4.84 -0.02 0.00", "C -3.61 -0.74 0.00", "C -4.80 1.39 0.00", "C -3.71 -2.14 0.00", "C -2.44 -2.76 0.00", "C -2.24 -0.28 0.00", "C -3.50 2.02 0.00", "C -2.09 1.21 0.00", "C 0.00 -4.04 0.00", "C -1.37 -1.79 0.00", "C 0.00 -2.41 0.00"], "landing_from_above": ["Pt -0.46 0.26 -0.01", "C -1.38 2.11 0.02", "C -2.50 4.24 0.02", "C -1.26 3.49 0.02", "C 1.51 -1.83 -0.02", "C 2.56 -2.80 -0.01", "C 2.34 -0.39 -0.02", "C 3.70 -0.82 -0.01", "C 1.10 1.90 -0.02", "C 2.28 1.14 -0.02", "C -0.01 4.17 0.00", "C 1.16 3.37 -0.02", "C 3.82 -2.20 -0.01", "C 3.57 1.97 -0.02", "C -4.92 0.04 0.03", "C -3.65 -0.65 0.02", "C -5.00 1.45 0.04", "C -3.62 -2.07 0.00", "C -2.34 -2.69 -0.01", "C -2.51 0.14 0.02", "C -3.82 2.21 0.05", "C -2.63 1.52 0.04", "C 0.08 -4.08 -0.02", "C -1.10 -1.91 -0.02", "C 0.16 -2.54 -0.02"]}, "run_times": ["relaxation with r²SCAN+rVV10 in our DFT code (2 atoms): 4 s on 8 vCPUs (AMD EPYC).", "starting structures, relaxed by the learned potential PET-MAD-S 1.6 (68 atoms): 57 s on 4 vCPUs (AMD EPYC).", "r²SCAN+rVV10 relaxations in our DFT code, with searches for lower electronic states, 22 runs (68 to 69 atoms): 73 to 468 s each on 16 vCPUs (AMD EPYC, Intel Xeon).", "a search for resting places and paths, by the learned potential PET-MAD-S 1.6 (69 atoms): 185 s on 8 vCPUs (AMD EPYC).", "single points in our DFT code, with searches for lower electronic states, by r²SCAN+rVV10, rev-vdW-DF2, RPBE, 4 runs (1 to 69 atoms): 229 to 710 s each on 16 vCPUs (AMD EPYC, Intel Xeon 6975P-C).", "HSE06+rVV10 single point in our DFT code, started from r²SCAN+rVV10's, with searches for lower electronic states, 3 runs (1 to 69 atoms): 30 to 68 s each on one H200.", "r²SCAN+rVV10 relaxation of the solid metal in our DFT code (1 atoms): 10 s on 8 vCPUs (AMD EPYC)."]}